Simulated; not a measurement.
{"fragment": "W(CH)", "formula": "WCH", "face": "W(110)", "about": "Part of a network of reactions for the thermal atomic layer deposition of W on itself. The slab was cut from the crystal at rev-vdW-DF2's lattice (a = 3.172 Å), and is 6.7 Å thick, with its lowest 50% of atoms held. In rev-vdW-DF2's tests of this slab with Cl, CO and an adatom, a finer k-mesh than the energies' moved an energy of adsorption by up to 0.04 eV (2.1%), a wider cell (where the site was the same) by 0.010 eV (0.5%), and more held layers by 0.02 eV (0.8%), where the percentages are of those energies' mean size.", "method": "Plane-wave PAW DFT. rev-vdW-DF2 made the structures and vibrations, from starts that learned potentials proposed, and r²SCAN+rVV10, optB88-vdW and RPBE are single points on those structures. optB88-vdW is close kin to rev-vdW-DF2, so their agreement shows little, and RPBE has no dispersion, so it binds large fragments too weakly. A star marks what is adsorbed. Each fragment is alone in its cell on a clean face, where a film that grows is crowded and rough. Energies are electronic, with no zero-point energy unless they say so. The slab is W64, with its lowest 32 atoms held, in a cell of 1.14 nm² by 22.5 Å, with a dipole correction. Its k-mesh is 3×3 for structures and 3×3 for energies, which are extrapolated from a Gaussian smearing of 0.2 eV. Each energy had a search for lower electronic states. rev-vdW-DF2's also tested for a magnet, and the other methods have spin only where it found one. Free molecules and solids were relaxed in rev-vdW-DF2 too, in cells and meshes of their own, and each method has one cutoff for them and the slab. Atoms count as bonded within 1.22 times the sum of their covalent radii plus 0.1 Å, and hollows of different stacking aren't told apart. Wavenumbers are with the slab held still, so by the reduced mass the stretch of a bond to one of its atoms is too low, by up to about half where that atom is much the lighter.", "search": "The learned potential PET-MAD relaxed 40 starts, which were made by docking it at random sites. It then tried 16 changes to the lowest. Another learned potential relaxed 96 more starts. DFT relaxed 2 of the proposed structures.", "known_errors": ["Against 9 binding energies of H, O and small molecules on Ru, Rh and Ir, derived from measurements, the mean absolute error was 0.33 eV (29% of the mean size) in rev-vdW-DF2, 0.49 (43%) in r²SCAN+rVV10, 0.33 (29%) in optB88-vdW and 0.29 (25%) in RPBE. In rev-vdW-DF2, all of them were too strong. RPBE's error is mostly that of NH₃ and two alkanes, which it binds too weakly or not at all. In rev-vdW-DF2, 7 differences between them of over 0.2 eV (0.61 on average) were 25% off, and 100% had the right sign. So rev-vdW-DF2 missed our pass mark (0.2 eV and 25%, with differences under 50% off and 85% right in sign). Trends between faces are barely tested. No measured case had a halogen, a precursor or a large ligand, or was on Mo or a compound.", "In all 26 whole reactions that were checked against tabulated enthalpies (of metal halides, carbonyls and RuO₄), all four methods put the way from the gaseous precursor to the film too far uphill, by a mean 1.6 to 1.9 eV a molecule (47% to 57% of the mean size). Their spread doesn't show this error, and how it's shared among the steps is unknown.", "A random 75 early fragments were searched again, about three times as hard and from another seed. In rev-vdW-DF2 that found a state over 0.1 eV lower (3% of a mean formation energy) in 6 of them, by at most 0.8 eV. The larger ones among them had had about 50 to 65 starts on PET-MAD, where later ones have 112."], "formation_energy_eV": {"reaction": "W(solid) + CH4(g) → W(CH)* + 1.5 H2(g)", "rev-vdW-DF2": 1.54, "r²SCAN+rVV10": 1.59, "optB88-vdW": 1.55, "RPBE": 1.85, "range": "0.31 eV, 19% of their mean size (0.05 eV without RPBE)", "signs": "agree"}, "in_rev-vdW-DF2": {"bonded": "W to 4 W; C to 3 W", "bonds_to_the_slab_Å": {"W1–W(s)": [2.48, 2.48, 2.86, 2.9], "C2–W(s)": [2.19, 2.2, 2.21]}, "own_bonds_Å": {"W1–C2": 2.17, "C2–H3": 1.11}, "bader_charge_e": -0.91, "bader_charges_e": {"W1": 0.14, "C2": -1.12, "H3": 0.07}, "work_function_eV": {"clean": 5.02, "with_it": 4.46}, "d_band_centre_of_the_bonded_atoms_when_clean_eV": 0.0, "largest_move_of_a_slab_atom_Å": 0.1, "wavenumbers_cm-1": "56 114 171 345 413 502 542 650 2901", "poses_and_their_eV_above_it_on_the_structures_mesh": [["W to 4 W; C to 3 W", 0.0], ["W to 4 W; C to 3 W", 0.39]], "structure_Å": "W1 0.00 0.00 1.88; C2 0.36 -2.10 1.46; H3 0.33 -2.57 2.46; W(s) 1.86 -1.23 0.08; W(s) 0.91 1.37 0.02; W(s) -1.03 -1.23 -0.01; W(s) -1.84 1.37 0.10; W(s) -0.01 -3.77 0.08"}, "run_times": ["a search for a fragment's poses with the learned potential PET-MAD (67 atoms): 95 s on 16 vCPUs (Intel Xeon).", "relaxations with a learned potential, and not DFT (67 atoms): 7 s on one shared H100.", "rev-vdW-DF2 relaxation of a slab, 3 runs (64 to 67 atoms): 78 to 908 s each on 16 vCPUs (AMD EPYC, Intel Xeon).", "rev-vdW-DF2 single point on a slab, with a search for lower electronic states, 3 runs (64 to 67 atoms): 35 to 337 s each on 16 vCPUs (AMD EPYC).", "r²SCAN+rVV10 single point on a slab, with a search for lower electronic states, 2 runs (64 to 67 atoms): 151 to 196 s each on 16 vCPUs (AMD EPYC, Intel Xeon).", "optB88-vdW single point on a slab, with a search for lower electronic states, 2 runs (64 to 67 atoms): 55 to 75 s each on 16 vCPUs (AMD EPYC).", "RPBE single point on a slab, with a search for lower electronic states, 2 runs (64 to 67 atoms): 36 to 49 s each on 16 vCPUs (AMD EPYC).", "rev-vdW-DF2 force constants of an adsorbate by finite differences in the DFT code (67 atoms): 874 s on 16 vCPUs (Intel Xeon)."]}